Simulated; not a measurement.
{"formula": "BaSc2O4", "space_group": "Pnma", "property": "orbital make-up of the electronic states", "method": {"name": "r²SCAN, with Löwdin's projections of the states", "program": "our DFT code", "known_error": "In our tests on 61 crystals, our DFT code and VASP agreed within 0.05 eV on a centre and 1 point on a share nine times in ten, but another choice of orbitals often changes a share by 10 to 60% of itself, and typically moves a centre by 0.1 eV, or by 0.3 for an early metal's d and 0.7 for a metal's p."}, "notes": ["Our DFT code projects the states on free atoms' orbitals, made orthogonal by Löwdin's method, and our own script averages over energy, so counts and shares are approximate.", "A shell's centre is the mean energy of the middle 80% of its filled states, over all its element's atoms, and its marks are the means around their 10% and 90% points. Its count includes its share of the bonds, so a formally empty shell has one too.", "What a shell has below the lowest energy that is counted, as in the 2s bands of N, O and F, is left out, so its count can be short.", "Energies are from the valence-band top, and states are counted down to −12 eV, or −17 for Ba 5p. A shell may have gaps between its marks, so its centre is a mean and needn't be a level. Weight in a distant band can pull a mark far out, and the centre too.", "The shares of the highest filled and the lowest empty state are means over any states that are degenerate with them. Those within 0.3 eV can differ, since a flatter band nearby can outweigh that state.", "The rest of the states lies in shells that aren't named, such as most elements' outer s, or in no orbital, as between the atoms. Most metals' empty p shells aren't projected on, so their neighbours' counts and shares take in part of that weight.", "The empty d shell of Ba is projected on for the shares, and not for the counts.", "The d shells of Ba and Sc are wide enough to take in part of the neighbours' states, so their weight in the filled states can be too high.", "These states are calculated without spin–orbit coupling, which would split Ba 5p.", "The remaining notes are on the crystal's structure and ground state.", "The gap in r²SCAN is typically 20 to 30% too narrow, by our tests."], "structure": {"cell": {"a": 10.053, "b": 3.237, "c": 11.51}, "sites": [["Ba", "4c", 0.2457, 0.25, 0.1534], ["Sc", "4c", 0.0703, 0.25, 0.393], ["Sc", "4c", 0.0767, 0.25, 0.8952], ["O", "4c", 0.0668, 0.25, 0.5724], ["O", "4c", 0.2923, 0.25, 0.8557], ["O", "4c", 0.3916, 0.25, 0.5169], ["O", "4c", 0.4789, 0.25, 0.2835]], "relaxed_in": "r²SCAN", "starting_structure": "a calculated one from the Alexandria database"}, "values": {"filled_shells": {"Ba 5p": {"electrons_per_atom": 5.9, "centre_eV": -10.46, "lower_mark_eV": -11.5, "upper_mark_eV": -8.3}, "Sc 3d": {"electrons_per_atom": 1.2, "centre_eV": -2.12, "lower_mark_eV": -3.1, "upper_mark_eV": -0.9}, "O 2p": {"electrons_per_atom": 5.1, "centre_eV": -1.63, "lower_mark_eV": -2.9, "upper_mark_eV": -0.5}}, "shares_within_0.3_eV_of_the_valence_band_top_percent": {"O 2p": 93, "Sc 3d": 2, "Ba 5d": 1, "the rest": 3}, "shares_within_0.3_eV_of_the_conduction_band_bottom_percent": {"Ba 5d": 45, "Sc 3d": 45, "O 2p": 5, "the rest": 5}, "shares_of_the_highest_filled_state_percent": {"O 2p": 93, "Sc 3d": 2, "Ba 5d": 1, "the rest": 4}, "shares_of_the_lowest_empty_state_percent": {"Ba 5d": 47, "Sc 3d": 43, "O 2p": 4, "the rest": 5}}, "ground_state": {"method": "r²SCAN", "program": "our DFT code", "energy_above_hull_meV_per_atom": 50, "magnetic_order": "none"}, "notes_on_the_results": {"notes": ["The highest energy at which Ba 5p holds most of the states is −9.30 eV, and the next band begins 5.80 eV above that.", "The remaining notes are on the crystal's structure and ground state.", "Another structure of this formula, a measured one (COD 1001251) in space group C2/c, lies 50 meV per atom below the crystal."]}, "run_times": {"this_property": ["Our DFT code, r²SCAN single point with density of states, 2 runs (28 atoms, 72 k-points, 510-point k-mesh for the density of states): 50 to 56 s each on 16 vCPUs (AMD EPYC).", "Of these, the runs added for the analysis of the shells (methods run: r²SCAN) used 15 vCPU-minutes.", "Of these, the runs added for the analysis of the band edges (methods run: r²SCAN) used 13 vCPU-minutes.", "A calculation may also rest on runs that weren't added for it."]}}